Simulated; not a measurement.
{"formula": "LaCoB3O7", "space_group": "Cmme", "property": "altermagnetism and spin splitting", "method": {"name": "r²SCAN+U (U = 2.3 eV on Co)", "program": "dft", "known_error": "Its classing of a given order agreed with a second analysis for all 137 antiferromagnets in our tests, so it is as sure as the calculated order and structure."}, "notes": ["The remaining notes are on the crystal's structure and ground state.", "In our tests on oxides, the gap in r²SCAN with a U missed measured ones by 0.5 eV on average, and was about as often too wide as too narrow.", "r²SCAN+U can choose the wrong magnetic order, or give one to a crystal that really has none."], "structure": {"cell": {"a": 8.038, "b": 11.854, "c": 4.652}, "sites": [["La", "4e", 0.25, 0.25, 0], ["Co", "4c", 0, 0, 0], ["B", "4b", 0.25, 0, 0.5], ["B", "8m", 0, 0.1352, 0.4601], ["O", "4g", 0, 0.25, 0.3262], ["O", "8m", 0, 0.14, 0.7624], ["O", "16o", 0.1476, 0.0764, 0.321]], "relaxed_in": "r²SCAN+U (U = 2.3 eV on Co)", "starting_structure": "a guess, made by putting other elements into another crystal's structure, and relaxing or resizing it with learned potentials"}, "values": {"is_altermagnet": false, "largest_spin_moment_within_a_sphere_μB": 2.56, "best_other_order_less_best_altermagnet_meV_per_magnetic_atom": -0.9}, "ground_state": {"method": "r²SCAN+U", "program": "dft", "energy_above_hull_meV_per_atom": 0, "magnetic_order": "antiferromagnetic"}, "notes_on_the_results": {"notes": ["In the calculated order, spins are parallel out to 4.02 Å, and opposed in all of the Co–Co pairs at 4.65 Å and in all at 5.93 Å. The real crystal's pattern can be another.", "It isn't an altermagnet, since a translation takes one spin's atoms to the other's, which makes the two spins' bands the same at every k-point. Of the orders that were searched, the best altermagnet lies 0.9 meV per Co higher. That compares the best order of each sort on the structure and k-points of the search's rougher runs, and so leaves out what each gains by relaxing."]}}